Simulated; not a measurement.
{"material": "amorphous SiO₂/largely crystalline HfO₂ with an oxide layer of 75% Ce and 25% Tc", "family": "dipole layers between amorphous silica and largely crystalline hafnia", "design": {"dopant": "Ce", "codopant": "Tc", "share": 25}, "added_cations_1e14_per_cm2": {"Ce": 5.44, "Tc": 1.81}, "method": "Learned potentials made this structure. NEP89 quenched the two films, and PET-MAD relaxed them, and then, with every mass set to 25 u, melted the middle of the stack at 5000 K, held it at 3200 K for 4.5 ps, cooled it to 1400 K in 9 ps and then to 100 K, and relaxed it. r²SCAN at 500 eV (PAW, Γ point, dipole correction) then relaxed it for up to 12 steps, towards 0.12 eV/Å. Atoms tagged 0 stayed where the potentials put them, and those tagged 2 moved as one body. The undoped stacks' and crystalline oxides' values were calculated beforehand in the DFT code, with the same PAW files. A threshold shift is the vacuum step of a blank, which is the same stack with a layer of HfO₂, less this stack's. In trials with Tc alone, no chain of bonds joined the silica to the hafnia in 8 of 11 cells. The shift of such a cell is that of two separate faces with the oxide between them, and not of a bonded gate stack.", "check_against_measurements": "This method missed its check: for six elements, differences between mean shifts were 0.32 V off, where 0.25 was allowed and predicting no change gives 0.44. That supports a large change's direction, and not its size. The other quantities are unchecked. No measured shift was compared for Ce. No measured shift was compared for Tc.", "limits": "There is no silicon channel, gate metal or fixed charge, and the layer was put at the interface by hand. The potentials have no explicit long-range electrostatics. PET-MAD's energies favour large dipoles more than r²SCAN's do, so it probably exaggerates differences between layers. The slab's free faces can set its gap. The melt's height is fixed by an assumed volume for each oxide, which the added thickness mostly repeats.", "note": "This is one small glass. Its step scatters from glass to glass by 0.6 to 1.2 V, depending on the layer, so only the mean of many is a prediction. A state's shares are as the DFT code divides it among the atoms, and another division would give other shares.", "zero_of_the_shifts": "The blank only adds HfO₂ to HfO₂, which should shift nothing, yet its vacuum step lies 0.26 ± 0.05 V from that of the stack with no layer, for an unknown cause. So the zero of these shifts is unsure by about that much, and those from the blank were mostly more negative than the measured ones.", "threshold_shift_of_all_cells_V": {"mean": -0.52, "standard_error": 0.061, "cells": 114, "mean_from_the_stack_with_no_layer": -0.253}, "r2SCAN": {"vacuum_step_hafnia_less_silica_eV": -0.573, "slab_gap_eV": 1.264, "highest_filled_state_shares": {"O": 0.95, "Si": 0.0, "Hf": 0.05, "Tc": 0.0, "Ce": 0.0}, "lowest_empty_state_shares": {"O": 0.04, "Si": 0.0, "Hf": 0.0, "Tc": 0.01, "Ce": 0.95}, "threshold_shift_V": -0.224, "largest_force_left_eV_per_angstrom": 1.486, "dopants": {"Ce": {"effective_coordination_number": 4.57, "oxygen_bond_angstrom": 2.168, "share_of_its_oxygens_on_Si": 0.29, "share_of_its_oxygens_on_Hf": 0.54}, "Tc": {"effective_coordination_number": 4.11, "oxygen_bond_angstrom": 1.745, "share_of_its_oxygens_on_Si": 0.0, "share_of_its_oxygens_on_Hf": 0.38}}, "Si_O_Si_bridges": 44, "oxygens_on_one_Si": 8, "O_O_bonds": 0}, "structure_from_the_learned_potentials": {"cell_angstrom": [10.5, 10.5, 30.0], "elements": "O Si O O Si O O O Si O O O Si Si O O Si O O Si Si Si O O O O O O O Si Si O O Si O Si Si O Si O O O O O O O Si O O Si O Si O Si O Si O O O Si O O O Si O O Si Si O O O O O O Hf O O Hf O Hf O Hf O O Hf O O O O O O Hf O O Hf Hf O O Hf O Hf O O O O O O Hf Hf Hf O Hf O Hf Hf O Hf O O O O Hf O O O Hf Hf O O Hf O O O Hf O O Hf O O O Hf O O O Tc O O O O O O O Ce Ce O O Tc O Ce O O O O O O Ce Ce O Ce O O", "tags": "111010011110011110000000011011011100110100001000111110100110100100001011222122221211212122112121111122112111112221121122112212211222121112221221111111111111111111111111111", "positions_angstrom": [[0.51, 9.368, 12.759], [9.671, 10.023, 12.1], [6.038, 6.204, 9.133], [5.727, 4.44, 7.318], [2.885, 7.291, 11.259], [9.86, 3.636, 5.919], [4.069, 10.345, 7.657], [7.505, 8.128, 10.504], [5.649, 2.767, 13.674], [6.901, 3.856, 9.716], [6.594, 7.396, 12.809], [3.89, 1.062, 5.315], [5.192, 7.603, 6.103], [5.984, 0.947, 11.164], [1.1, 4.803, 10.031], [3.298, 5.653, 8.903], [1.719, 6.026, 9.185], [2.062, 2.992, 5.667], [9.553, 6.292, 6.077], [6.739, 4.906, 8.476], [4.602, 10.347, 6.112], [10.162, 10.208, 6.545], [0.714, 2.523, 7.855], [4.682, 3.587, 5.231], [3.867, 2.398, 7.573], [6.435, 1.254, 17.07], [2.346, 0.577, 12.04], [0.279, 1.008, 5.747], [8.914, 2.329, 9.001], [8.6, 8.769, 9.425], [3.622, 2.554, 5.954], [1.715, 7.376, 10.114], [5.369, 1.936, 12.278], [7.019, 8.727, 11.997], [6.201, 0.14, 6.28], [4.479, 6.776, 8.946], [2.09, 9.753, 12.954], [9.709, 1.074, 12.572], [4.22, 1.172, 8.599], [2.942, 1.03, 9.559], [7.399, 4.626, 5.343], [4.439, 8.884, 5.405], [8.222, 4.952, 7.79], [5.248, 6.187, 5.308], [5.446, 1.19, 9.628], [1.017, 6.368, 7.784], [5.783, 4.693, 5.726], [9.318, 7.638, 8.412], [1.717, 2.542, 19.146], [1.793, 4.44, 11.489], [4.257, 7.557, 10.351], [2.137, 1.592, 10.818], [8.321, 9.354, 12.725], [8.778, 4.847, 6.243], [5.929, 9.91, 11.688], [7.301, 9.563, 6.782], [8.658, 9.953, 6.003], [0.586, 1.572, 10.291], [2.865, 8.428, 12.376], [10.303, 7.266, 7.168], [7.513, 1.389, 10.926], [10.142, 0.188, 8.099], [4.367, 7.405, 7.473], [8.031, 2.76, 10.264], [7.586, 9.566, 8.385], [0.325, 8.695, 6.514], [10.347, 1.604, 8.866], [0.586, 2.57, 6.239], [4.654, 6.955, 15.294], [6.732, 8.081, 6.38], [9.536, 9.645, 10.459], [2.748, 5.755, 11.851], [8.583, 9.442, 22.755], [5.083, 6.719, 22.954], [1.584, 8.194, 24.34], [8.484, 0.061, 19.076], [3.325, 1.798, 24.764], [10.33, 0.357, 23.234], [5.076, 4.19, 22.758], [10.33, 5.606, 23.241], [3.538, 8.769, 17.057], [5.086, 8.193, 24.344], [3.35, 5.323, 21.082], [7.157, 2.491, 14.294], [6.831, 0.355, 23.241], [8.38, 4.84, 16.344], [6.829, 1.795, 24.769], [6.803, 0.062, 21.048], [10.333, 9.489, 24.707], [1.581, 6.719, 22.952], [5.018, 0.034, 19.108], [8.51, 3.971, 20.609], [1.58, 1.47, 22.948], [8.573, 5.296, 19.131], [8.577, 2.942, 24.345], [1.577, 9.186, 20.619], [3.384, 8.054, 20.81], [0.44, 4.857, 15.055], [6.761, 1.261, 19.172], [1.655, 0.006, 19.072], [1.578, 2.941, 24.341], [6.836, 9.489, 24.717], [5.034, 7.755, 18.829], [8.29, 5.196, 13.639], [3.333, 7.049, 24.764], [5.15, 5.198, 19.153], [10.326, 0.082, 21.024], [5.11, 3.898, 20.684], [7.585, 2.692, 16.393], [3.215, 6.539, 19.378], [10.33, 1.794, 24.765], [3.331, 5.606, 23.239], [8.582, 6.72, 22.953], [3.321, 1.306, 19.436], [1.587, 3.896, 20.677], [8.58, 1.472, 22.952], [10.323, 6.623, 19.504], [10.289, 5.335, 21.129], [3.335, 9.491, 24.715], [10.334, 7.047, 24.768], [10.202, 2.843, 20.647], [8.556, 9.215, 20.608], [5.088, 9.44, 22.759], [5.081, 1.468, 22.955], [4.973, 2.629, 18.998], [8.584, 8.193, 24.342], [6.83, 5.605, 23.242], [6.842, 5.332, 21.087], [3.375, 2.774, 20.945], [3.33, 0.356, 23.238], [6.821, 4.237, 24.719], [1.587, 9.44, 22.754], [10.314, 8.079, 20.934], [5.077, 2.943, 24.343], [6.755, 8.026, 20.746], [3.331, 1.629, 17.249], [5.07, 9.195, 20.619], [8.572, 4.192, 22.76], [6.835, 7.045, 24.769], [1.578, 4.19, 22.758], [6.891, 6.581, 19.305], [10.323, 4.237, 24.715], [3.326, 4.24, 24.716], [6.867, 2.751, 20.682], [4.973, 7.826, 16.76], [2.66, 3.078, 11.2], [5.572, 4.384, 13.454], [4.56, 2.234, 14.769], [3.322, 0.064, 21.109], [1.544, 7.742, 19.138], [0.737, 4.018, 12.614], [8.609, 7.776, 19.098], [7.875, 5.793, 11.483], [10.353, 1.362, 19.056], [2.707, 10.094, 14.412], [6.029, 4.097, 16.308], [10.13, 4.859, 16.532], [9.52, 6.422, 11.155], [4.189, 3.936, 17.264], [9.439, 2.512, 15.591], [8.707, 3.607, 11.435], [3.514, 5.902, 17.381], [0.261, 3.668, 17.543], [10.462, 6.379, 17.278], [6.49, 6.782, 17.136], [6.642, 5.76, 14.724], [9.553, 2.982, 13.484], [8.271, 2.598, 18.448], [4.153, 0.393, 15.854], [1.554, 5.266, 19.254], [5.856, 9.18, 16.128]]}, "structure_after_r2SCAN": {"cell_angstrom": [10.5, 10.5, 30.0], "elements": "O Si O O Si O O O Si O O O Si Si O O Si O O Si Si Si O O O O O O O Si Si O O Si O Si Si O Si O O O O O O O Si O O Si O Si O Si O Si O O O Si O O O Si O O Si Si O O O O O O Hf O O Hf O Hf O Hf O O Hf O O O O O O Hf O O Hf Hf O O Hf O Hf O O O O O O Hf Hf Hf O Hf O Hf Hf O Hf O O O O Hf O O O Hf Hf O O Hf O O O Hf O O Hf O O O Hf O O O Tc O O O O O O O Ce Ce O O Tc O Ce O O O O O O Ce Ce O Ce O O", "tags": "111010011110011110000000011011011100110100001000111110100110100100001011222122221211212122112121111122112111112221121122112212211222121112221221111111111111111111111111111", "positions_angstrom": [[0.471, 9.472, 12.751], [9.61, 10.009, 12.071], [6.023, 6.213, 9.083], [5.727, 4.44, 7.318], [2.868, 7.415, 11.219], [9.86, 3.636, 5.919], [4.069, 10.345, 7.657], [7.714, 7.936, 10.452], [5.339, 2.649, 13.445], [6.835, 3.794, 9.648], [6.616, 7.243, 12.633], [3.89, 1.062, 5.315], [5.192, 7.603, 6.103], [5.981, 0.854, 11.045], [0.92, 5.031, 10.088], [3.273, 5.656, 8.942], [1.727, 6.119, 9.182], [2.062, 2.992, 5.667], [9.553, 6.292, 6.077], [6.739, 4.906, 8.476], [4.602, 10.347, 6.112], [10.162, 10.208, 6.545], [0.714, 2.523, 7.855], [4.682, 3.587, 5.231], [3.867, 2.398, 7.573], [5.984, 1.3, 16.781], [2.273, 0.724, 12.087], [0.279, 1.008, 5.747], [8.852, 2.212, 8.939], [8.623, 8.792, 9.379], [3.622, 2.554, 5.954], [1.752, 7.517, 10.019], [5.128, 1.72, 12.102], [7.06, 8.567, 11.856], [6.201, 0.14, 6.28], [4.479, 6.776, 8.946], [2.031, 9.855, 12.917], [9.574, 1.054, 12.532], [4.22, 1.172, 8.599], [3.021, 1.172, 9.661], [7.399, 4.626, 5.343], [4.439, 8.884, 5.405], [8.222, 4.952, 7.79], [5.248, 6.187, 5.308], [5.546, 1.082, 9.488], [1.017, 6.368, 7.784], [5.783, 4.693, 5.726], [9.318, 7.638, 8.412], [1.191, 2.7, 18.833], [1.638, 4.626, 11.55], [4.26, 7.588, 10.335], [2.105, 1.72, 10.853], [8.298, 9.243, 12.662], [8.778, 4.847, 6.243], [6.045, 9.786, 11.464], [7.301, 9.563, 6.782], [8.658, 9.953, 6.003], [0.581, 1.607, 10.282], [2.859, 8.599, 12.28], [10.303, 7.266, 7.168], [7.447, 1.518, 11.02], [10.142, 0.188, 8.099], [4.367, 7.405, 7.473], [8.001, 2.786, 10.182], [7.586, 9.566, 8.385], [0.325, 8.695, 6.514], [10.347, 1.604, 8.866], [0.586, 2.57, 6.239], [4.37, 6.897, 14.832], [6.732, 8.081, 6.38], [9.499, 9.712, 10.419], [2.666, 5.898, 11.843], [8.056, 9.595, 22.422], [4.556, 6.872, 22.621], [1.057, 8.346, 24.007], [7.963, 0.219, 18.772], [2.798, 1.951, 24.431], [9.803, 0.51, 22.901], [4.549, 4.343, 22.424], [9.803, 5.759, 22.908], [3.128, 8.712, 16.692], [4.558, 8.346, 24.011], [2.836, 5.49, 20.748], [6.878, 2.519, 14.041], [6.304, 0.508, 22.908], [8.009, 4.866, 15.908], [6.302, 1.948, 24.436], [6.251, 0.213, 20.704], [9.806, 9.642, 24.374], [1.054, 6.872, 22.619], [4.472, 0.173, 18.725], [7.991, 4.103, 20.283], [1.053, 1.622, 22.615], [8.055, 5.451, 18.813], [8.05, 3.095, 24.012], [1.063, 9.344, 20.294], [2.862, 8.206, 20.491], [0.256, 4.749, 15.11], [6.235, 1.395, 18.931], [1.164, 0.158, 18.738], [1.051, 3.094, 24.008], [6.309, 9.642, 24.384], [4.57, 7.885, 18.563], [8.155, 5.04, 13.348], [2.806, 7.202, 24.431], [4.599, 5.308, 18.819], [9.817, 0.232, 20.67], [4.586, 4.053, 20.375], [7.182, 2.737, 16.171], [2.734, 6.72, 19.055], [9.803, 1.947, 24.432], [2.804, 5.759, 22.906], [8.055, 6.872, 22.62], [2.793, 1.486, 19.134], [1.06, 4.079, 20.33], [8.053, 1.625, 22.618], [9.812, 6.802, 19.19], [9.8, 5.477, 20.774], [2.808, 9.644, 24.382], [9.807, 7.2, 24.435], [9.668, 2.975, 20.318], [8.038, 9.36, 20.292], [4.561, 9.593, 22.426], [4.554, 1.621, 22.622], [4.5, 2.77, 18.696], [8.057, 8.346, 24.008], [6.303, 5.758, 22.909], [6.312, 5.478, 20.75], [2.855, 2.943, 20.617], [2.803, 0.508, 22.905], [6.294, 4.39, 24.385], [1.06, 9.593, 22.421], [9.792, 8.231, 20.619], [4.55, 3.096, 24.01], [6.252, 8.186, 20.47], [2.87, 1.89, 16.976], [4.547, 9.325, 20.276], [8.045, 4.345, 22.427], [6.308, 7.198, 24.436], [1.051, 4.343, 22.425], [6.387, 6.731, 19.031], [9.796, 4.39, 24.381], [2.799, 4.393, 24.382], [6.347, 2.892, 20.42], [4.542, 7.733, 16.371], [2.461, 3.24, 11.287], [5.178, 4.246, 13.149], [4.29, 2.121, 14.556], [2.813, 0.216, 20.773], [1.03, 7.909, 18.823], [0.435, 4.342, 12.573], [8.087, 7.94, 18.785], [8.982, 5.923, 11.517], [9.843, 1.493, 18.731], [2.57, 10.127, 14.398], [5.643, 4.135, 15.973], [9.69, 5.015, 16.388], [10.261, 7.027, 11.971], [3.802, 4.061, 16.933], [9.04, 2.386, 15.489], [8.895, 3.632, 11.184], [3.143, 6.095, 17.004], [-0.513, 3.85, 17.564], [9.924, 6.617, 16.973], [5.999, 6.738, 16.889], [6.323, 5.674, 14.211], [9.287, 2.93, 13.414], [7.69, 2.755, 18.198], [3.892, 0.418, 15.905], [1.104, 5.426, 18.872], [5.464, 9.116, 15.839]]}, "run_times": ["melt and quench of 2 cells with the learned potential PET-MAD, 64 runs (171 atoms): 2,659 to 7,281 s each on 4 vCPUs (AMD EPYC, Intel Xeon).", "r²SCAN relaxation, 127 runs (171 atoms): 703 to 15,956 s each on 16 vCPUs (AMD EPYC, Intel Xeon).", "HSE06 single point, 4 runs (171 atoms): 905 to 3,491 s each on 16 vCPUs (AMD EPYC, Intel Xeon).", "r²SCAN relaxation, with no result as it passed its time limit: 21,604 s on 16 vCPUs (AMD EPYC)."]}